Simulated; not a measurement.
{"formula": "VO(SO4)", "space_group": "P-1", "property": "magnetic ground state among collinear orders", "method": {"name": "r²SCAN+U (U = 1 eV on V)", "program": "dft", "known_error": "On oxides and halides with a U in our tests, it told rightly whether a magnet has a net moment or is an antiferromagnet in 158 of 184, missed measured ordered moments by 0.3 μB on average, and gave an order to 10 of 11 that really have none. Its competing phases and elements may have used any of our builds. Put on one zero, their energies agreed within 0.13 meV per atom in nine of ten, but about one magnetic run in fifty ended in another state."}, "notes": ["The moments are spins alone, and a site's is that within a sphere whose radius is about 0.4 of its atom's shortest bond.", "A label such as V4 counts that element's sites, in the structure's order.", "A U can give moments to a compound with one d electron that really has none, as it does the metal SrVO₃, and VO₂, whose ions really pair.", "With a U, an order of the d orbitals can distort a crystal far more than it really does."], "caution": "Some of these results are doubtful; see the notes after them.", "values": {"magnetic_order": "ferromagnetic", "kind_of_order_is_decided_in_this_method": true, "net_moment_μB_per_formula_unit": 1.0, "magnetisation_T": 0.13, "site_moments_μB": {"V4": 1.07, "V3": 0.81, "V2": 0.55, "V1": 0.77, "V7": 1.07, "V6": 0.81, "V8": 0.54, "V5": 0.76, "O5": -0.17, "O7": -0.13, "O42": -0.15, "O2": -0.24, "O3": -0.19, "O40": -0.18, "O41": -0.12, "O1": -0.23, "O6": -0.16, "O4": -0.2}}, "structure": {"cell": {"a": 12.054, "b": 12.074, "c": 12.094, "alpha": 64.25, "beta": 68.51, "gamma": 69.09}, "sites": [["V", "2i", 0.0445, 0.2138, 0.3819], ["V", "2i", 0.0512, 0.4662, 0.6328], ["V", "2i", 0.0635, 0.7134, 0.8862], ["V", "2i", 0.0646, 0.972, 0.1197], ["V", "2i", 0.4317, 0.7363, 0.4097], ["V", "2i", 0.4411, 0.2486, 0.9127], ["V", "2i", 0.4433, 0.4895, 0.158], ["V", "2i", 0.4509, 0.0037, 0.6534], ["S", "2i", 0.1488, 0.1547, 0.6412], ["S", "2i", 0.1517, 0.4135, 0.8867], ["S", "2i", 0.1604, 0.9209, 0.3751], ["S", "2i", 0.1615, 0.6555, 0.1369], ["S", "2i", 0.3359, 0.2283, 0.2199], ["S", "2i", 0.3386, 0.4919, 0.4605], ["S", "2i", 0.3465, 0.743, 0.7115], ["S", "2i", 0.353, 0.9813, 0.9576], ["O", "1a", 0, 0, 0], ["O", "1e", 0.5, 0.5, 0], ["O", "1f", 0.5, 0, 0.5], ["O", "1g", 0, 0.5, 0.5], ["O", "2i", 0.0075, 0.148, 0.1006], ["O", "2i", 0.0167, 0.7643, 0.7284], ["O", "2i", 0.0189, 0.6122, 0.6264], ["O", "2i", 0.0756, 0.3712, 0.0188], ["O", "2i", 0.0805, 0.057, 0.738], ["O", "2i", 0.0987, 0.8187, 0.4678], ["O", "2i", 0.1009, 0.4007, 0.8009], ["O", "2i", 0.1037, 0.2678, 0.6757], ["O", "2i", 0.1124, 0.5669, 0.2632], ["O", "2i", 0.1148, 0.0283, 0.4198], ["O", "2i", 0.1219, 0.7842, 0.1382], ["O", "2i", 0.1238, 0.6418, 0.0419], ["O", "2i", 0.1342, 0.1848, 0.5156], ["O", "2i", 0.1417, 0.9574, 0.2498], ["O", "2i", 0.1585, 0.5442, 0.8511], ["O", "2i", 0.201, 0.2579, 0.2609], ["O", "2i", 0.2178, 0.0186, 0.9955], ["O", "2i", 0.2219, 0.7648, 0.7928], ["O", "2i", 0.2301, 0.443, 0.5471], ["O", "2i", 0.2761, 0.3311, 0.8805], ["O", "2i", 0.2788, 0.0986, 0.6413], ["O", "2i", 0.2932, 0.878, 0.3622], ["O", "2i", 0.296, 0.6186, 0.1088], ["O", "2i", 0.325, 0.6149, 0.4678], ["O", "2i", 0.3408, 0.7525, 0.5888], ["O", "2i", 0.3476, 0.5055, 0.3311], ["O", "2i", 0.3731, 0.204, 0.1003], ["O", "2i", 0.3777, 0.3355, 0.2038], ["O", "2i", 0.385, 0.1123, 0.3175], ["O", "2i", 0.3896, 0.9479, 0.8436], ["O", "2i", 0.395, 0.8693, 0.0624], ["O", "2i", 0.4038, 0.086, 0.9307], ["O", "2i", 0.4072, 0.8338, 0.6989], ["O", "2i", 0.4144, 0.6124, 0.7749], ["O", "2i", 0.4491, 0.402, 0.4987], ["O", "2i", 0.4852, 0.3725, 0.8866], ["O", "2i", 0.4898, 0.132, 0.6263], ["O", "2i", 0.4963, 0.7277, 0.2685]], "relaxed_in": "r²SCAN+U (U = 1 eV on V)", "starting_structure": "a calculated one from the Alexandria database"}, "ground_state": {"method": "r²SCAN+U", "program": "dft", "energy_above_hull_meV_per_atom": 20}, "notes_on_the_results": {"notes": ["By their coarse meshes of k-points, the list's energies can be several meV off.", "The runs in the list of orders had another structure, spin state or filling of the orbitals than the ground state, so their energies don't measure the coupling of its spins.", "The crystal's relaxation began in space group Pnma with 28 atoms in the primitive cell, and didn't keep that symmetry.", "The crystal lies 20 meV per atom above another structure of this formula, a measured one (COD 1557985) in space group Pnma.", "The pairs that O bridges at over 140° are V–O–V at 3.48 to 3.58 Å (167 to 180°).", "This is the lowest state found from 23 collinear starts. The list's distances and energies, per V, are from rougher runs with fewer k-points, on one structure from earlier in the search, far from the final one. With the two compared states relaxed and with the full k-points, the best other state (spins opposed in none of the pairs at 3.55 Å, none at 5.17 Å and all at 5.56 Å) lies 1.1 meV per V higher. The list leaves out further states, from +91 up.", "Parallel spins gain 126 meV per V by a distortion that changes the crystal's symmetry, to which an opposed order led, and the comparison allows for that.", "The electrons with a U may settle in several states, and this is the lowest that a search found in this cell. The orbitals with a U have less symmetry than the starting structure, and the atoms were free to follow."]}}